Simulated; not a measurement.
{"formula": "ZrO2", "space_group": "P2_1/c", "property": "point defect", "of": {"defect": "Al on Zr's site"}, "method": {"name": "DD-RSH-CAM supercell at one k-point, with the atoms held where r²SCAN left them after a search in PBEsol, and corrected for its size", "program": "VASP 6.6.1, with our DFT code for the band gap and the permittivities, and pydefect 0.10.1 for the correction", "known_error": "Four deep acceptors' levels were 0.4 to 1.2 eV deeper than measured."}, "notes": ["Charges from +3 to −1 were calculated, in a supercell of 72 atoms whose images lie 9.6 Å apart. There, at one mean-value k-point, away from Γ, VASP relaxed 17 defect structures with PBEsol, and then, with r²SCAN, the best at each charge that the defect held. A relaxation stops, often at its first step in the second functional, once it is predicted to gain under 4 meV more in the first or 8 meV in the second, and that gain is counted. One that runs out of steps may have up to 50 meV left. The size correction (after Kumagai and Oba) uses a static permittivity of 17 to 23 by axis.", "Only the nearest neighbours are listed, so longer bonds may be left out.", "The remaining notes are on the crystal's structure and ground state.", "The gap in r²SCAN is typically 20 to 30% too narrow, by our tests."], "caution": "Some of these results are doubtful; see the notes after them.", "structure": {"cell": {"a": 5.154, "b": 5.226, "c": 5.331, "beta": 99.41}, "sites": [["Zr", "4e", 0.2239, 0.0421, 0.2903], ["O", "4e", 0.0503, 0.7573, 0.0222], ["O", "4e", 0.4311, 0.1671, 0.6554]], "relaxed_in": "r²SCAN", "starting_structure": "a calculated one from the Open Quantum Materials Database"}, "values": {"host_band_gap_eV": 6.16, "stable_charges": null, "transition_levels": [{"charges": "+2/0", "above_valence_band_eV": null, "below_conduction_band_eV": null}, {"charges": "0/-1", "above_valence_band_eV": 1.82, "below_conduction_band_eV": 4.35}]}, "ground_state": {"method": "r²SCAN", "program": "our DFT code", "energy_above_hull_meV_per_atom": 0, "magnetic_order": "none"}, "notes_on_the_results": {"notes": ["VASP then ran DD-RSH-CAM on five of the defect's structures and on the perfect cell, with the atoms held. Those are the states that were stable in r²SCAN or might become so, and the hybrid hasn't tested any other charge. The valence-band top is the perfect cell's highest level, moved by r²SCAN's step from its k-point to the true top, and the gap of 6.2 eV is DD-RSH-CAM's by our DFT code. DD-RSH-CAM's share of exact exchange falls from 100% at short range to 21% at long range, which is the inverse of the crystal's electronic permittivity, and is half way between at 0.3 Å. Where a band edge is made of d levels whose shell isn't full, DD-RSH-CAM's gap can be far too wide: by 1 to 3 eV in the monoxides from MnO to NiO (Liu et al., 2020, J. Phys.: Condens. Matter 32, 015502). In our tests it is 0.7 eV too wide in TiO₂, whose shell is empty, and in LiCoO₂, whose cobalt has no moment, it is 6.5 eV where HSE06 gives 4.2.", "At a charge of +1 it was run only without spin, between two states that have spin. So a lower state there may have been missed, and the level that skips it isn't settled.", "As the Fermi level rises through the gap, the defect's charge seems to go from +2 to 0, then −1. (+2/0) isn't settled, and came out 1.34 eV above the valence-band top and 4.83 eV below the conduction-band bottom. It takes more than one electron at once, but there the charge +1 lies 0.04 eV higher, so near that a negative U isn't shown. (0/−1) lies 1.82 eV above the valence-band top and 4.35 eV below the conduction-band bottom.", "Counting from the valence-band top, the study from r²SCAN's energies, in HSE06's gap of 5.2 eV, has (+2/0) unsettled at 0.68 eV; (0/−1) at 1.12 eV. That puts (0/−1) 4.09 eV below HSE06's conduction-band bottom. That study's energy at a charge of 0 isn't plain r²SCAN's, whose self-interaction tends to spread a carrier. The trapped hole's energy is taken from its orbital, as calculated in the same structure without that carrier.", "At a charge of −1, it has 6 O at 1.87 to 2.21 Å, where Zr had 7 O at 2.05 to 2.27 Å (of which 1 O is now 2.82 Å away). At a charge of 0, with one unpaired electron and 82% of the atoms' spin on one O, it has 6 O at 1.86 to 2.04 Å, where Zr had 7 O at 2.05 to 2.27 Å (of which 1 O is now 2.91 Å away), and lies 0.3 Å off the site. At a charge of +2, with one unpaired electron and 86% of the atoms' spin on two O, it has 6 O at 1.84 to 2.04 Å, where Zr had 7 O at 2.05 to 2.27 Å (of which 1 O is now 2.61 Å away), and lies 0.5 Å off the site, and one O atom has moved 0.9 Å off its site, and two O have formed a bond of 1.41 Å.", "At a charge of +2, DD-RSH-CAM leaves a force of 3.2 eV/Å, net of any in the perfect cell, on an atom, so that state might gain up to some tenths of an eV by relaxing. With self-interaction taken out, the study in r²SCAN traps a hole 1.12 eV from the valence-band top, at a charge of 0. Methods can differ by half an eV or more on such a carrier, even on one structure.", "The remaining notes are on the crystal's structure and ground state.", "The crystal's relaxation moved far from the starting structure."]}, "run_times": {"this_property": ["Our DFT code, r²SCAN DFPT permittivity and Born charges with their ground state (12 atoms, 72 k-points, further k-points of its own for the field's response): 11 s on 16 vCPUs (AMD EPYC).", "Our DFT code, RPA@r²SCAN dielectric matrix at one q-point with its ground state (12 atoms, 4 k-points, 1,272 empty bands, 150 eV screening cutoff): 13 s on 16 vCPUs (AMD EPYC).", "Our DFT code, DD-RSH-CAM single point (12 atoms, 40 k-points): 21 s on 16 vCPUs (AMD EPYC).", "Our DFT code, DD-RSH-CAM's screened stand-in single point with band energies (12 atoms, 40 k-points, bands at 3 k-points): 42 s on 16 vCPUs (Intel Xeon).", "Our DFT code, r²SCAN single point (12 atoms, 72 k-points): 22 s on 4 vCPUs (Intel Xeon).", "Our DFT code, HSE06 single point with band energies (12 atoms, 40 k-points, bands at 3 k-points): 31 s on 16 vCPUs (AMD EPYC).", "Our DFT code, r²SCAN single point with band energies (12 atoms, 126 k-points, bands at 4 k-points): 12 s on 4 vCPUs (Intel Xeon).", "Our DFT code, r²SCAN DFPT Γ-point phonons, permittivity and Born charges with their ground state (12 atoms, 72 k-points, further k-points of its own for the field's response): 23 s on 16 vCPUs (AMD EPYC).", "pydefect, finite-size charge corrections, 31 runs: 2 to 4 s each on 4 vCPUs, summing to 88 s.", "Its runs, timed or not, include those on the perfect crystal, and the semilocal search for the defect's structures."]}}